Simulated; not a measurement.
{"formula": "GdNpCl6", "space_group": "C2", "property": "magnetic ordering temperature, exchange couplings and magnons", "method": {"name": "r²SCAN+rVV10 fit to collinear orders' energies, with a classical Monte Carlo", "program": "The DFT code and UppASD 6.0.2", "known_error": "Our tests had too few crystals with such spins to give its error."}, "notes": ["These values belong to the calculated collinear order, which may well not be the real one, and another order would have others.", "The couplings are from the energies of collinear orders, with the relaxed crystal held. 26 runs were made, in cells of up to 32 atoms. The k-meshes have 12 to 36 points. The order's distortion, which is averaged out of the structure, is left out of these runs too. It lowers the calculated order, so the model can understate that order's stability and its ordering temperature.", "The Curie–Weiss temperature is much rougher than an ordering temperature, and can have the wrong sign where couplings compete.", "The model leaves out the spins' dipolar energy, which matters where they order at a few kelvin.", "The remaining notes are on the crystal's structure and ground state.", "A partly filled 5f shell has several states in r²SCAN, and a calculation can end in one that is up to 0.1 eV per atom above the lowest, with another gap and another ranking of the magnetic orders.", "The ground state's moments on neptunium are the spins alone, without the orbital moments that spin–orbit coupling brings. The real moments on neptunium, and their order, may be quite different, or they may vanish.", "r²SCAN puts the filled 5f levels of neptunium too high and the empty ones too low, so the real gap may be much wider than r²SCAN's, as it was by 1.5 to 2 eV in our tests of three dioxides.", "With spin–orbit coupling a gap in r²SCAN+rVV10 is usually too narrow, so it needn't be nearer the real one than the gap without.", "r²SCAN+rVV10 can choose the wrong magnetic order, or give one to a crystal that really has none."], "caution": "Some of these results are doubtful; see the notes after them.", "structure": {"cell": {"a": 7.082, "b": 12.313, "c": 6.266, "beta": 112.21}, "sites": [["Gd", "2a", 0, 0, 0], ["Np", "2a", 0, 0.6693, 0], ["Cl", "4c", 0.2205, 0.8387, 0.2609], ["Cl", "4c", 0.2369, 0.0095, 0.7542], ["Cl", "4c", 0.2449, 0.6543, 0.7488]], "relaxed_in": "r²SCAN+rVV10", "starting_structure": "a calculated one from the Open Quantum Materials Database"}, "values": {"neel_temperature_K": null}, "ground_state": {"method": "r²SCAN+rVV10", "program": "dft", "energy_above_hull_meV_per_atom": 106, "magnetic_order": "antiferromagnetic"}, "notes_on_the_results": {"notes": ["The fit is too poor for any of the figures below to be given as a value. Such a misfit comes from couplings of more than two spins, from orbitals that are filled differently in different orders, or from longer couplings than could be fitted.", "They are fitted to E = −Σ J e·e over pairs of unit vectors, so a positive J favours parallel spins. There are 7 couplings, out to 7.1 Å, which take in those of longer bonds. Of the couplings, 6 are too small to tell from none, and taken as none. The fit misses the energies by 23 meV per spin, where those energies span 110 meV per spin. The spins are Gd 7.0 and Np 4.0 μB, by the orders' net moments. Spin–orbit coupling is left out, and the functional describes the f moments of Np badly, so what follows may be far from the truth.", "The chief couplings in meV, each with the first atom's number of such neighbours and how their spins lie: Gd–Np +11.3 (2 at 4.11 Å, half opposed).", "All of one atom's couplings add up to: Gd 0.00, Np 0.00 meV. In such a sum each counts as positive where it favours this order. In the model, parallel spins lie 11 meV per spin below this order, with the structure held.", "Cooled in UppASD, the model ends in a spiral or canted state, 11 meV per spin below this order. In that state the Gd–Np pairs at 4.11 Å that are opposed in this order have a mean cosine of +1.00. The gain is under twice what the fit misses its own energies by, so it doesn't show which state is really lower.", "In a classical Monte Carlo (UppASD) the cooled state orders at 2.6 K, against 87 K in mean field. That state isn't the collinear order that was calculated. Its couplings of over a twentieth of the strongest join the spins only into chains. The Monte Carlo's figure then rests on what little holds the order together, and on the shape of the sample that was simulated, so it isn't given as a value. Whether and where the real crystal orders would also depend on quantum fluctuations and on the anisotropy, which is left out. The Curie–Weiss temperature is +75 K for these classical spins.", "With the same couplings, quantum spins that all had one S would have mean-field and Curie–Weiss temperatures (S + 1)/S times as large as these classical ones. But the model's moments differ in size, and if the real spins do too, no such factor holds.", "The remaining notes are on the crystal's structure and ground state.", "In its magnetic order, a distortion strains the crystal by up to 2.1% and shifts atoms by up to 0.06 Å, which is averaged out in the structure that is given."]}, "run_times": {"this_property": ["r²SCAN+rVV10 single point, 21 runs (spin-polarised): from 63 s (16 atoms, 24 k-points) to 31 min (32 atoms, 12 k-points) on 16 vCPUs (Intel Xeon), summing to 3.1 h.", "r²SCAN+rVV10 single point, 5 runs (spin-polarised): from 3.0 min to 4.0 min (both of those: 16 atoms, 18 k-points) on 4 vCPUs (Intel Xeon), summing to 17 min.", "UppASD, classical Heisenberg Monte Carlo temperature scan with the model's ground state (4 spins and 4 couplings per cell, supercells of some thousands of spins): 70 s on 16 vCPUs (AMD EPYC).", "Together these used 51 vCPU-hours."]}}